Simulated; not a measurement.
{"formula": "La9Ru4In5", "space_group": "I4/mmm", "property": "dilute substitutional solute", "of": {"solute": "Ga"}, "method": {"name": "r²SCAN supercell, relaxed in a fixed cell and corrected for its strain", "program": "dft", "known_error": "In pure non-magnetic metals, plain r²SCAN missed 22 measured heats of solution by 0.13 eV on average and up to 0.5, 32 changes of volume by 0.6 Å³ and up to 3.8, with transition metals' the worst, and 18 bindings with a vacancy by 0.07 eV and up to 0.2, and all three heats at saturation were 0.3 to 0.7 eV too high; no compound was checked."}, "notes": ["One atom of Ga took the place of one of In or Ru or La in a supercell of 54 atoms that repeats every 10.9 Å, and the atoms were relaxed in the fixed cell. Each of five unlike sites was calculated.", "An element's sites are numbered in the order in which the structure lists them."], "values": {"replaces": "In", "site": ["In", "8h", 0.2196, 0.2196, 0], "heat_of_solution_from_its_element_eV": -0.96, "chemical_potential_of_the_replaced_atom_for_that_heat_from_its_element_eV": -0.9, "heat_of_solution_at_saturation_eV": 0.2, "change_of_volume_Å3_per_solute_atom": -6.0}, "structure": {"cell": {"a": 10.884, "c": 8.368}, "sites": [["La", "2a", 0, 0, 0], ["La", "16n", 0, 0.2788, 0.3011], ["Ru", "8i", 0.3484, 0, 0], ["In", "2b", 0, 0, 0.5], ["In", "8h", 0.2196, 0.2196, 0]], "relaxed_in": "r²SCAN", "starting_structure": "a calculated one from the Open Quantum Materials Database"}, "ground_state": {"method": "r²SCAN", "program": "dft", "energy_above_hull_meV_per_atom": 0, "magnetic_order": "none"}, "notes_on_the_results": {"notes": ["Its heat of solution on In2 is −0.96 eV, counted from α-Ga (space group Cmce), so dissolving it gives off heat. That is for the growth of the host that favours the solute most, with a chemical potential, counted from the element at 0 K, of −0.90 eV for In, in equilibrium with solid La₃RuIn from OQMD and solid La₅Ru₃In₂ (structure by analogy). The heat would be −0.74 eV on In1, −0.49 eV on Ru, 0.60 eV on La2 and 0.67 eV on La1, in the growth that favours each. So those differences needn't be site preferences. The Ga prefers the site of In2 to that of Ru by 0.56 eV where the host is grown poorest in In, the site of In2 to that of Ru by 0.43 eV where it is poorest in Ru, and the site of In2 to that of Ru by 0.70 eV where it is poorest in La. At saturation the heat on In2 is 0.20 eV, with chemical potentials, counted from the elements at 0 K, of −1.12 eV for Ga and −0.86 eV for In, in equilibrium with solid La₃RuIn from OQMD, solid LaRuGa (structure by analogy) and solid La₈Ru₃In₇ (structure by analogy). That heat depends on how stable solid La₃RuIn, solid LaRuGa and solid La₈Ru₃In₇ really are, for which only a predicted structure was used. The higher the heat at saturation, the less dissolves.", "With the Ga on In2, relaxing moves the nearest atoms: 2 Ru by 0.17 Å inwards. The Ga ends 0.09 Å off the site, and as nearest neighbours has 2 Ru at 2.57 Å. By the cell's stress and the host's bulk modulus, each atom of Ga would shrink the crystal by 6.0 Å³, or 22% of a mean atom's volume. This state has no moments, and no run started with one on the solute.", "On In1 the Ga would change the volume by −7.5 Å³, and has 8 La at 3.33 Å. On Ru it would change the volume by +5.0 Å³, ends 0.64 Å off the site, and has 1 Ru at 2.67 Å, 2 In at 3.07 Å and 6 La at 3.09 to 3.20 Å. On La2 it would change the volume by −6.0 Å³, ends 0.58 Å off the site, and has 2 Ru at 2.68 to 2.91 Å, 2 In at 3.08 to 3.13 Å and 1 La at 3.18 Å. On La1 it would change the volume by −7.9 Å³, and has 4 In at 3.36 Å, 8 La at 3.77 Å and 4 Ru at 3.81 Å.", "No site between the atoms was calculated. Each cell was relaxed again after the Ga had been pushed 0.3 Å off its place, so that no symmetry could hold it. That lowered the cell's energy by 0.04 eV for the lone Ga on La2, and the results above are for that form. A lower form may still have been missed. Zero-point motion and the entropy of vibrations are left out."]}, "run_times": {"this_property": ["Choice of a supercell: 3 s on 16 vCPUs (AMD EPYC).", "r²SCAN single point, 15 runs: from 51 s (54 atoms, 16 k-points, spin-polarised) to 8.2 min (54 atoms, 147 k-points) on 16 vCPUs (Intel Xeon), summing to 50 min.", "r²SCAN single point, 2 runs (54 atoms, 147 k-points): 4.9 to 5.1 min each on 32 vCPUs (Intel Xeon).", "r²SCAN relaxation in a fixed cell, 16 runs (54 atoms, 16 k-points): from 32 s (7 steps) to 4.4 min (9 steps) on 16 vCPUs, summing to 30 min.", "Together these used 27 vCPU-hours.", "Its runs, timed or not, include those on the perfect crystal, but not any shared ones behind its elements' energies and its competing phases."]}}